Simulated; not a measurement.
{"formula": "C6H18Si2Te", "space_group": "C2/c", "property": "orbital make-up of the electronic states", "method": {"name": "r²SCAN+rVV10, with Löwdin's projections of the states", "program": "our DFT code", "known_error": "In our tests on 61 crystals, our DFT code and VASP agreed within 0.05 eV on a centre and 1 point on a share nine times in ten, but another choice of orbitals often changes a share by 10 to 60% of itself, and typically moves a centre by 0.1 eV, or by 0.3 for an early metal's d and 0.7 for a metal's p."}, "notes": ["Our DFT code projects the states on free atoms' orbitals, made orthogonal by Löwdin's method, and our own script averages over energy, so counts and shares are approximate.", "A shell's centre is the mean energy of the middle 80% of its filled states, over all its element's atoms, and its marks are the means around their 10% and 90% points. Its count includes its share of the bonds, so a formally empty shell has one too.", "The shares of the highest filled and the lowest empty state are means over any states that are degenerate with them. Those within 0.3 eV can differ, since a flatter band nearby can outweigh that state.", "These states are calculated without spin–orbit coupling, which would split Te 5p.", "The remaining notes are on the crystal's structure and ground state.", "In a crystal of molecules, the gap in r²SCAN+rVV10 was typically 35 to 45% narrower than by G₀W₀ in our tests."], "caution": "Some of these results are doubtful; see the notes after them.", "values": {"filled_shells": {"Si 3p": {"electrons_per_atom": 2.0, "centre_eV": null, "lower_mark_eV": null, "upper_mark_eV": -1.7}, "C 2p": {"electrons_per_atom": 3.7, "centre_eV": -4.55, "lower_mark_eV": -6.1, "upper_mark_eV": -2.4}, "H 1s": {"electrons_per_atom": 0.6, "centre_eV": -4.94, "lower_mark_eV": -5.9, "upper_mark_eV": -3.3}, "Te 5s": {"electrons_per_atom": 1.8, "centre_eV": -9.88, "lower_mark_eV": -10.5, "upper_mark_eV": -5.1}, "Te 5p": {"electrons_per_atom": 4.5, "centre_eV": -1.13, "lower_mark_eV": -4.0, "upper_mark_eV": -0.1}}, "shares_within_0.3_eV_of_the_valence_band_top_percent": {"Te 5p": 88, "C 2p": 7, "H 1s": 1, "Si 3p": 1, "the rest": 3}, "shares_within_0.3_eV_of_the_conduction_band_bottom_percent": {"Si 3p": 26, "Te 5p": 22, "H 1s": 14, "C 2p": 5, "the rest": 32}, "shares_of_the_highest_filled_state_percent": {"Te 5p": 89, "C 2p": 8, "H 1s": 1, "the rest": 2}, "shares_of_the_lowest_empty_state_percent": {"H 1s": 43, "Te 5s": 4, "Si 3p": 2, "Te 5p": 2, "C 2p": 1, "the rest": 48}}, "structure": {"cell": {"a": 9.446, "b": 10.891, "c": 11.594, "beta": 103.93}, "sites": [["Si", "8f", 0.1883, 0.1157, 0.2099], ["C", "8f", 0.1033, 0.2432, 0.1092], ["C", "8f", 0.2025, 0.3236, 0.6455], ["C", "8f", 0.1943, 0.4795, 0.8637], ["H", "8f", 0.0259, 0.2973, 0.1445], ["H", "8f", 0.0461, 0.2071, 0.0226], ["H", "8f", 0.1195, 0.2599, 0.6612], ["H", "8f", 0.105, 0.4238, 0.8807], ["H", "8f", 0.1475, 0.3979, 0.5888], ["H", "8f", 0.147, 0.4431, 0.3076], ["H", "8f", 0.1894, 0.3054, 0.0961], ["H", "8f", 0.2422, 0.0152, 0.5516], ["H", "8f", 0.2296, 0.2257, 0.403], ["Te", "4e", 0, 0.9674, 0.25]], "relaxed_in": "r²SCAN+rVV10", "starting_structure": "a calculated one from the Materials Project"}, "ground_state": {"method": "r²SCAN+rVV10", "program": "our DFT code", "energy_above_hull_meV_per_atom": 28, "magnetic_order": "none"}, "notes_on_the_results": {"notes": ["Part of Si 3p lies far down, among the s bands, which pull its lower mark down to −12.5 eV, and can pull its centre too, which comes out at −4.79 eV, so neither is given as a value.", "Energies are from the valence-band top, and states are counted down to −12 eV, or −17 for Si 3p, C 2p, Te 5s and Te 5p. A shell may have gaps between its marks, so its centre is a mean and needn't be a level. Weight in a distant band can pull a mark far out, and the centre too.", "The rest of the states lies in shells that aren't named, such as most elements' outer s, or in no orbital, as between the atoms. At the lowest empty state it is so large that the named shells are a poor description."]}, "run_times": {"this_property": ["Our DFT code, r²SCAN+rVV10 single point with density of states (54 atoms, 48 k-points, 320-point k-mesh for the density of states): 94 s on 16 vCPUs (Intel Xeon)."]}}